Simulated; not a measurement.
{"formula": "C8H13F2N3O3S", "space_group": "P2_1", "property": "spin–orbit splittings at the band edges", "method": {"name": "r²SCAN with spin–orbit coupling", "program": "dft", "known_error": "In our tests on 11 semiconductors with no atom heavier than tellurium, r²SCAN's split-off energies were typically 5% under the measured ones (in Carrier and Wei, arXiv:cond-mat/0403409), while its gaps are usually too narrow, and its spin splittings have had only one test against measurement (Sakano et al., arXiv:1205.3005)."}, "notes": ["The bands, and so the gap, were made self-consistent with spin–orbit coupling, with no atom moved.", "Coordinates of k are in the reciprocal axes of the conventional cell.", "The remaining notes are on the crystal's structure and ground state.", "In a crystal of molecules, the gap in r²SCAN+rVV10 was typically 35 to 45% narrower than by G₀W₀ in our tests."], "values": {"r²SCAN_gap_without_the_coupling_eV": 3.19, "r²SCAN_gap_with_the_coupling_eV": 3.19, "valence_top_at": "zone-boundary point k = (0.5, 0, −0.5)", "conduction_bottom_at": "zone-boundary point k = (0.5, 0, −0.5)", "valence_spin_splitting_meV": 0, "valence_spin_splitting_coefficient_α_eV_Å": "under 0.05", "conduction_spin_splitting_meV": 0, "conduction_spin_splitting_coefficient_α_eV_Å": "under 0.05"}, "structure": {"cell": {"a": 5.265, "b": 11.868, "c": 8.57, "beta": 105.31}, "sites": [["C", "2a", 0.0128, 0, 0.1569], ["C", "2a", 0.0236, 0.2348, 0.1755], ["C", "2a", 0.0705, 0.7792, 0.4895], ["C", "2a", 0.1249, 0.5566, 0.7547], ["C", "2a", 0.1638, 0.0632, 0.074], ["C", "2a", 0.2621, 0.7345, 0.6423], ["C", "2a", 0.3737, 0.6353, 0.4291], ["C", "2a", 0.4507, 0.5152, 0.4066], ["H", "2a", 0.0069, 0.9091, 0.1492], ["H", "2a", 0.1165, 0.3056, 0.4918], ["H", "2a", 0.1612, 0.849, 0.4411], ["H", "2a", 0.2503, 0.5134, 0.6927], ["H", "2a", 0.2776, 0.2256, 0.0289], ["H", "2a", 0.2707, 0.4395, 0.2051], ["H", "2a", 0.3218, 0.9322, 0.9797], ["H", "2a", 0.3387, 0.4561, 0.4603], ["H", "2a", 0.3653, 0.8026, 0.7192], ["H", "2a", 0.3401, 0.0062, 0.5312], ["H", "2a", 0.4086, 0.0625, 0.923], ["H", "2a", 0.4774, 0.6934, 0.3686], ["H", "2a", 0.4772, 0.3218, 0.8294], ["O", "2a", 0.0333, 0.3379, 0.1885], ["O", "2a", 0.4122, 0.4947, 0.2393], ["O", "2a", 0.4432, 0.663, 0.5993], ["N", "2a", 0.1194, 0.6707, 0.7437], ["N", "2a", 0.1545, 0.1773, 0.0827], ["N", "2a", 0.3118, 0.0174, 0.9897], ["S", "2a", 0.0231, 0.6614, 0.3518], ["F", "2a", 0.4685, 0.3575, 0.7179], ["F", "2a", 0.4986, 0.2827, 0.9711]], "relaxed_in": "r²SCAN+rVV10", "starting_structure": "a measured one from the Crystallography Open Database"}, "ground_state": {"method": "r²SCAN+rVV10", "program": "dft", "energy_above_hull_meV_per_atom": 203, "magnetic_order": "none"}, "notes_on_the_results": {"notes": ["Without the coupling, neither edge is a threefold level that lies clear of the other bands, so no split-off energy is given.", "Spins at the valence edge: the band's two branches lie within 1 meV of each other. Near the zone-boundary point k = (0.5, 0, −0.5) they have no splitting that is linear in k, or one with a coefficient under 0.05 eV Å. The fit gives about 0.006, which is too small to be resolved here.", "Spins at the conduction edge: the band's two branches lie within 1 meV of each other. Near the zone-boundary point k = (0.5, 0, −0.5) they have no splitting that is linear in k, or one with a coefficient under 0.05 eV Å."]}, "run_times": {"this_property": ["r²SCAN single point, 2 runs (60 atoms): 12 s (24 k-points) and 43 s (84 k-points) on 16 vCPUs (Intel Xeon).", "r²SCAN single point with band energies, 3 runs (60 atoms, 24 k-points): from 22 s (bands at 17 k-points) to 49 s (bands at 75 k-points) on 16 vCPUs (Intel Xeon), summing to 1.7 min.", "r²SCAN+SOC single point with band energies (60 atoms, 24 k-points, with a search for the band edges over many further k-points): 3.8 min on 16 vCPUs (Intel Xeon).", "Together these used 1.7 vCPU-hours."]}}